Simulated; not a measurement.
{"formula": "TaW3", "space_group": "Fm-3m", "property": "surface energy and work function", "of": {"face": "(1 0 0)", "terminations": ["2 W, with TaW at 1.60 Å beneath it as cut", "TaW, with 2 W at 1.60 Å beneath it as cut"]}, "method": {"name": "r²SCAN on a slab", "program": "dft", "known_error": "In our r²SCAN tests, work functions were 0.2 eV too low on average and up to 0.7 (37 faces of 16 crystals), and five elements' mean surface energies within 21% of measurement; compounds' are untested."}, "notes": ["The surface stress is rough: in our test on one face of a metal, it went from 0.8 to 1.9 N/m with the mesh and the thickness.", "The cut breaks 29.4 Ta–W (2.77 to 3.19 Å) and 29.4 W–W (2.77 to 3.19 Å) bonds per nm², for the two new faces together.", "The slab's two sides differ, so its energy and stress are their means, and any pair of numbers is in the order of the terminations.", "The slab is bare and stoichiometric. A learned potential (PET-OMat) chose its cut and starting positions, from which r²SCAN relaxed it, with its middle held. A reconstruction may have been missed, and no other thickness was tried.", "The values leave out spin–orbit coupling."], "values": {"mean_surface_energy_J_per_m2": 4.34, "work_function_eV": [4.1, 3.97], "mean_tensile_surface_stress_averaged_over_directions_N_per_m": 2.7, "outer_atoms_move_out_from_slab_middle_A": [{"W": -0.15}, {"Ta": -0.03, "W": -0.22}]}, "structure": {"cell": {"a": 6.39}, "sites": [["Ta", "4a", 0, 0, 0], ["W", "4b", 0.5, 0.5, 0.5], ["W", "8c", 0.25, 0.25, 0.25]], "relaxed_in": "r²SCAN", "starting_structure": "an ordered model of a disordered alloy, made by putting other elements into a structure from the Materials Project or the Crystallography Open Database and relaxing it with the learned potential PET-OMat", "slab": {"atoms": 20, "thickness_A": 16.0, "surface_cell": {"a": 4.52, "b": 4.52, "gamma": 90.0}}}, "ground_state": {"method": "r²SCAN", "program": "dft", "energy_above_hull_meV_per_atom": 6, "magnetic_order": "none"}, "notes_on_the_results": {"notes": ["Another cut of this face gives 4.02 J/m².", "Another cut of this face gives 4.18 J/m²."]}, "run_times": {"this_property": ["The learned potential PET-OMat, first guess at the structure, which DFT may not use (4 atoms): 10 s on 4 vCPUs (AMD EPYC).", "The learned potential PET-OMat, screening and relaxations of candidate slabs, 3 runs (at most 112 atoms): from 24 s (1 face) to 41 s (8 faces) on 16 vCPUs, summing to 92 s.", "r²SCAN relaxation in a fixed cell, 6 runs (cell with vacuum): from 15 s (16 atoms, 64 k-points, 6 steps) to 61 s (40 atoms, 36 k-points, 5 steps) on 16 vCPUs (AMD EPYC), summing to 3.6 min.", "r²SCAN single point, 5 runs (cell with vacuum): from 21 s (20 atoms, 144 k-points) to 49 s (40 atoms, 81 k-points) on 16 vCPUs (AMD EPYC), summing to 3.0 min.", "r²SCAN single point, 6 runs: from 25 s (4 atoms, 2,592 k-points) to 91 s (8 atoms, 1,512 k-points) on 4 vCPUs (AMD EPYC), summing to 4.8 min.", "Together these used 2.5 vCPU-hours.", "These runs were for 6 cuts of its faces together."]}}